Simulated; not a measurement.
{"formula": "Cs5LiBi2", "space_group": "P6_3/mmc", "property": "electric field gradients and quadrupole couplings", "method": {"name": "r²SCAN+rVV10", "program": "dft", "known_error": "In our tests on 74 crystals, 83 quadrupole couplings of various elements lay typically 10% from the measured ones, and within 25% four times in five, though small ones can be far off."}, "notes": ["The gradients are for atoms at rest. Vzz is the tensor's principal value of largest size. A coupling is the size of eQVzz/h, for the isotope's tabulated quadrupole moment Q (Stone, IAEA, INDC(NDS)-0833, 2021, and for Bi arXiv:2503.19488). A site's number counts its element's sites in the structure's order. The gradients are calculated with harder PAW data than usual, which can change the gradients at elements other than Bi by about a tenth.", "Spin–orbit coupling is left out, which can move the gradients at and beside Bi. In our tests it moved some heavy elements' by next to nothing, and Bi's in Bi₂Se₃ by over half.", "The remaining notes are on the crystal's structure and ground state.", "Without spin–orbit coupling, the gap in r²SCAN+rVV10 of a compound of Pb, Bi or Po can be far wider than the real one, as it is in PbTe and Bi₂Te₃.", "With spin–orbit coupling a gap in r²SCAN+rVV10 is usually too narrow, so it needn't be nearer the real one than the gap without."], "structure": {"cell": {"a": 6.65, "c": 21.676}, "sites": [["Cs", "2c", "1/3", "2/3", 0.25], ["Cs", "4e", 0, 0, 0.1389], ["Cs", "4f", "1/3", "2/3", 0.0531], ["Li", "2d", "1/3", "2/3", 0.75], ["Bi", "4f", "1/3", "2/3", 0.6262]], "relaxed_in": "r²SCAN+rVV10", "starting_structure": "a calculated one from the Alexandria database"}, "values": {"sites": {"Cs1": {"Vzz_1e21_V_per_m2": 1.54, "asymmetry": 0.0, "isotope": "133Cs", "quadrupole_coupling_size_MHz": 0.128, "highest_NQR_line_MHz": 0.027}, "Cs2": {"Vzz_1e21_V_per_m2": 14.8, "asymmetry": 0.0, "isotope": "133Cs", "quadrupole_coupling_size_MHz": 1.23, "highest_NQR_line_MHz": 0.263}, "Cs3": {"Vzz_1e21_V_per_m2": -2.18, "asymmetry": 0.0, "isotope": "133Cs", "quadrupole_coupling_size_MHz": 0.181, "highest_NQR_line_MHz": 0.039}, "Li": {"Vzz_1e21_V_per_m2": -0.29, "asymmetry": 0.0, "isotope": "7Li", "quadrupole_coupling_size_MHz": 0.277, "highest_NQR_line_MHz": 0.138}, "Bi": {"Vzz_1e21_V_per_m2": -0.5, "asymmetry": 0.0, "Vzz_axis": "along c (towards a neighbouring Li)", "isotope": "209Bi", "quadrupole_coupling_size_MHz": 5.08, "highest_NQR_line_MHz": 0.847}}}, "ground_state": {"method": "r²SCAN+rVV10", "program": "dft", "energy_above_hull_meV_per_atom": 27, "magnetic_order": "none"}, "notes_on_the_results": {"notes": ["By Löwdin's projections, Bi's p orbital along the axis of Vzz holds 1.37 electrons, and the two across it 1.35 each on average. These counts move charge from anions to cations, so they compare only between sites with like neighbours, and to about 0.03 electron. In our tests an imbalance of under 0.2 electron followed the gradient poorly.", "The remaining notes are on the crystal's structure and ground state.", "Spin–orbit coupling takes the ground state's density of states at the Fermi level from 0.00 to 0.09 per eV per atom."]}, "run_times": {"this_property": ["r²SCAN+rVV10 single point with electric field gradients (16 atoms, 72 k-points, 800 eV cutoff): 24 s on 16 vCPUs (AMD EPYC).", "r²SCAN+rVV10 single point (16 atoms, 72 k-points): 62 s on 4 vCPUs (Intel Xeon).", "Together these used 11 vCPU-minutes."]}}